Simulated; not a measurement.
{"formula": "NbBr5", "space_group": "P-1", "property": "refractive index and optical absorption", "method": {"name": "r²SCAN+rVV10 by independent particles, moved to HSE06's gap, without excitons, local fields, phonons or spin–orbit coupling", "program": "dft", "known_error": "In our tests on three crystals of molecules or rare-gas atoms the refractive index was 6 to 9% too high, partly because their relaxed cells are denser than the measured ones."}, "notes": ["The onsets rest on HSE06's gap, which is too narrow in such crystals, and leave out excitons, which lower a real edge and so take back much of that error, or reverse it. In our two tests, that gap lay 0.3 and 0.4 eV above the measured edge of absorption.", "Coordinates of k are in the reciprocal axes of the conventional cell."], "caution": "Some of these results are doubtful; see the notes after them.", "structure": {"cell": {"a": 6.485, "b": 7.067, "c": 9.614, "alpha": 108.93, "beta": 90.89, "gamma": 116.15}, "sites": [["Nb", "2i", 0.1073, 0.2225, 0.2236], ["Br", "2i", 0.0763, 0.8139, 0.5621], ["Br", "2i", 0.1236, 0.6156, 0.8516], ["Br", "2i", 0.2479, 0.1873, 0.9547], ["Br", "2i", 0.3105, 0.0051, 0.2484], ["Br", "2i", 0.4559, 0.5861, 0.3348]], "relaxed_in": "r²SCAN+rVV10", "starting_structure": "a measured one from the Crystallography Open Database"}, "values": {"refractive_index_at_long_wavelengths": 2.39, "electronic_permittivity": 5.73, "refractive_index_at_589_nm": 2.77, "refractive_index_at_589_nm_by_polarisation": {"at 43° from c": 2.55, "at 51° from a": 2.7, "at 29° from b": 3.03}, "birefringence_at_long_wavelengths": 0.251, "birefringence_at_589_nm": 0.473, "abbe_number": null, "onset_of_direct_absorption_at_1_per_μm_eV": 2.54, "onset_above_band_gap_eV": 0.13, "onset_of_direct_absorption_at_10_per_μm_eV": 2.66, "direct_absorption_at_589_nm_per_μm": 0, "efficiency_of_an_ideal_solar_cell_0.5_μm_thick_by_direct_absorption_percent": 11.2}, "ground_state": {"method": "r²SCAN+rVV10", "program": "dft", "energy_above_hull_meV_per_atom": 0, "magnetic_order": "none"}, "notes_on_the_results": {"notes": ["Every transition is moved up by 0.67 eV, which makes the least direct gap 2.50 eV, as in HSE06. The band gap in HSE06 is 2.41 eV, and without phonons nothing is absorbed between the two.", "The transition across r²SCAN+rVV10's least direct gap, at a point near k = (−0.19, 0.15, 0.01), is weak: its Kane energy 2|p|²/m is 0.02 eV, as a mean over polarisations. The first transition at that point whose mean Kane energy is 1 eV or more lies 0.58 eV higher.", "The polarisations' onsets lie close together: their spread, from where one reaches 1 per μm to where all do, is 0.06 eV.", "Up to 10 eV, the mean ε₂, smoothed by 0.1 eV, has peaks of 9.9 at 3.0 eV, 4.0 at 5.6 eV, 4.1 at 6.6 eV and 4.0 at 7.1 eV.", "The mean index rises by 0.7161 from 656 to 486 nm, for an Abbe number of 2.5, which doesn't count, since the crystal absorbs at or near those wavelengths.", "Sunlight (AM1.5G) offers 7.4 mA/cm² above the band gap of 2.41 eV, of which a film 500 nm thick on a mirror, with no reflection at its front, absorbs 5.8 by direct transitions. With only the radiative loss of a perfect absorber with that gap, a film's efficiency would be 11.2%.", "Spin–orbit coupling, which is left out, narrows the least direct gap by 0.14 eV, and may move the onsets by as much.", "The remaining notes are on the crystal's structure and ground state.", "In our tests on crystals of molecules, so narrow a gap in r²SCAN+rVV10 was typically 25 to 40% narrower than HSE06's."]}, "run_times": {"this_property": ["HSE06 single point with band energies (12 atoms, 32 k-points, bands at 4 k-points): 18 s on 32 vCPUs (Intel Xeon).", "r²SCAN+rVV10 single point with independent-particle optics, 2 runs (12 atoms, 60 k-points): 16 s (1 k-point for the optics, 34 empty bands) and 2.0 min (75 empty bands, k·p interpolation between the k-points) on 16 vCPUs (AMD EPYC).", "Together these used 45 vCPU-minutes."]}}